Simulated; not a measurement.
{"step": "SiCl2* → SiCl* + Cl*", "face": "hexagonal MoSi₂(10-11)", "about": "Part of a network of reactions for the thermal atomic layer deposition of MoSi2 on itself. The slab was cut from the crystal at rev-vdW-DF2's lattice (a = 4.612, c = 6.600 Å), and is 6.8 Å thick, with its lowest 45% of atoms held and Si outermost. In rev-vdW-DF2 it had the lowest surface energy, by only 0.7%, of 24 endings of 6 low-index faces that aren't polar, each in its smallest cell, at chemical potentials midway between those of the film's equilibria with its two neighbouring solids. In rev-vdW-DF2's tests of this slab with Cl, CO and an adatom, a finer k-mesh than the energies' moved an energy of adsorption by up to 0.02 eV (1.5%), a wider cell (where the site was the same) by 0.02 eV (1.3%), and more held layers by 0.03 eV (2.0%), where the percentages are of those energies' mean size. The solid MoSi2 of a cycle's reactions is the usual form, against which this one's static energy is +0.028 eV an atom in rev-vdW-DF2. The film is taken to be this form of the crystal, though it may grow in another, or be amorphous.", "method": "Plane-wave PAW DFT in our DFT code. rev-vdW-DF2 made the structures and vibrations, from starts that learned potentials proposed, and r²SCAN+rVV10, optB88-vdW and RPBE are single points on those structures. optB88-vdW is close kin to rev-vdW-DF2, so their agreement shows little, and RPBE has no dispersion, so it binds large fragments too weakly. A star marks what is adsorbed. Each fragment is alone in its cell on a clean face, where a film that grows is crowded and rough. Energies are electronic, with no zero-point energy unless they say so. The slab is Mo18Si42, with its lowest 27 atoms held, in a cell of 1.07 nm² by 22.5 Å, with a dipole correction. Its k-mesh is 2×2 shifted for structures and 3×3 for energies, which are extrapolated from a Gaussian smearing of 0.2 eV. Each energy had a search for lower electronic states. rev-vdW-DF2's also tested for a magnet, and the other methods have spin only where it found one. Wavenumbers are with the slab held still, so by the reduced mass the stretch of a bond to one of its atoms is too low, by up to about half where that atom is much the lighter. Reactants and products are each at their lowest found, and apart, from runs that aren't among those timed here. Free molecules and solids were relaxed in rev-vdW-DF2 too, in cells and meshes of their own, and each method has one cutoff for them and the slab. Atoms count as bonded within 1.22 times the sum of their covalent radii plus 0.1 Å, and hollows of different stacking aren't told apart.", "search": "The learned potential PET-MAD began 18 scans and 40 guesses with the bonds half made, and refined the lowest, which it also tried at 24 other places. Another learned potential climbed from 32 copies of the lowest tops. DFT tried 3 of the lowest paths, and a lower one may exist. Moves between sites and conformers are taken to be faster than the step. One calculator jumped between all these structures, which is the likely cause of any warning on its trajectory's energy.", "known_errors": ["Against 15 barriers of small molecules on Ru, Rh, Ir and NiAl, derived from measurements (three are those of functionals that match molecular beams, one of them RPBE), the mean absolute error was 0.41 eV (46% of the mean size) in rev-vdW-DF2, 0.50 (55%) in r²SCAN+rVV10, 0.35 (39%) in optB88-vdW and 0.16 (18%) in RPBE. On average rev-vdW-DF2 put the 7 from the gas 0.56 eV (77%) too low, the 5 splittings on the surface 0.29 eV (31%) too low and the 3 recombinations 0.28 eV (22%) too high. In rev-vdW-DF2, 29 differences between them of over 0.2 eV (0.87 on average) were 58% off, and 86% had the right sign. So rev-vdW-DF2 missed our pass mark (0.2 eV and 25%, with differences under 50% off and 85% right in sign). RPBE met it. Trends between faces are barely tested. No measured case had a halogen, a precursor or a large ligand, or was on Mo or a silicide.", "A random 162 steps were searched again on PET-MAD alone, about three times as hard and from another seed. In rev-vdW-DF2 its top was over 0.1 eV lower (about 14% of a typical barrier) in 24, and that much higher in 11. Only 10 of the lower ones were converged saddles that lead to the products, and those were at most 0.5 eV lower.", "As a test of the program alone, VASP made r²SCAN+rVV10 single points on the same structures for 1099 steps of smaller fragments without spin. Its barriers differed from our DFT code's by a mean 0.004 eV (0.6% of their mean size), and by at most 0.03."], "outcome": "The top is a saddle that was converged on DFT's forces, with a negative curvature along its mode. DFT relaxations from its two sides gave the structures before and after it. Those could stop at 0.05 eV/Å, so either may be a shelf and no true minimum.", "top_above_the_reactants_eV": {"rev-vdW-DF2": 0.19, "r²SCAN+rVV10": 0.24, "optB88-vdW": 0.22, "RPBE": 0.51, "range": "0.32 eV, 110% of their mean size (0.05 eV without RPBE)"}, "top_above_the_free_molecule_eV": {"rev-vdW-DF2": -2.21, "r²SCAN+rVV10": -2.51, "optB88-vdW": -2.16, "RPBE": -1.11, "range": "1.40 eV, 70% of their mean size (0.35 eV without RPBE)", "signs": "agree"}, "reaction_energy_eV": {"rev-vdW-DF2": -0.46, "r²SCAN+rVV10": -0.57, "optB88-vdW": -0.36, "RPBE": -0.35, "range": "0.22 eV, 51% of their mean size (0.21 eV without RPBE)", "signs": "agree"}, "rates": {"about": "By transition-state theory, at kT/h over the highest in free energy of the top and the two sides, with no tunnelling, diffusion or count of equivalent paths. Where two fragments meet, a constant is per site, and is to be multiplied by both coverages. The adsorbate's atoms vibrate harmonically on a rigid slab, with imaginary modes and those under 50 cm⁻¹ raised to that, which understates the entropy of what is loosely bound.", "°C": [200, 300, 400], "forward": {"rev-vdW-DF2_zero_point_change_to_the_top_eV": -0.01, "rev-vdW-DF2_prefactor_over_the_top_at_300_°C_per_s": "9.9e+11", "log10_rate_constant_per_s": {"rev-vdW-DF2": [10.0, 10.4, 10.6], "r²SCAN+rVV10": [9.6, 10.0, 10.3], "optB88-vdW": [9.8, 10.2, 10.4], "RPBE": [6.6, 7.6, 8.2], "range": [3.4, 2.8, 2.4], "range_without_RPBE": [0.4, 0.4, 0.3]}}, "backward": {"rev-vdW-DF2_zero_point_change_to_the_top_eV": 0.0, "rev-vdW-DF2_prefactor_over_the_top_at_300_°C_per_s": "1.8e+12", "log10_rate_constant_per_s": {"rev-vdW-DF2": [5.3, 6.5, 7.4], "r²SCAN+rVV10": [3.7, 5.2, 6.2], "optB88-vdW": [6.1, 7.2, 7.9], "RPBE": [3.0, 4.6, 5.8], "range": [3.1, 2.6, 2.1], "range_without_RPBE": [2.4, 2.0, 1.7]}}, "from_the_gas": {"about": "Of an ideal gas that is trapped at every collision, and then either leaves or takes this step, on 15 sites a nm².", "collisions_per_site_and_s_at_10_Pa": [8100.0, 7400.0, 6800.0], "log10_chance_per_collision": {"rev-vdW-DF2": [0.0, 0.0, 0.0], "r²SCAN+rVV10": [0.0, 0.0, 0.0], "optB88-vdW": [0.0, 0.0, 0.0], "RPBE": [0.0, 0.0, 0.0], "range": [0.0, 0.0, 0.0], "range_without_RPBE": [0.0, 0.0, 0.0]}}}, "in_rev-vdW-DF2": {"apart": {"SiCl2*": "Si to 1 Mo and 1 Si", "Cl*": "Cl to 1 Mo and 1 Si", "SiCl*": "Si to 2 Mo and 3 Si"}, "along_the_path": {"before": {"eV_against_the_top_on_the_structures_mesh": 0.0, "parting_Cl1–Si2_Å": 2.36, "bonded": "Cl to 1 Mo and 1 Si; Si to 1 Mo and 1 Si"}, "top": {"eV_against_the_top_on_the_structures_mesh": 0.0, "parting_Cl1–Si2_Å": 2.44, "bonded": "Cl to 1 Mo and 1 Si; Si to 1 Mo and 1 Si"}, "after": {"eV_against_the_top_on_the_structures_mesh": -0.46, "parting_Cl1–Si2_Å": 3.84, "bonded": "Cl to 1 Mo and 1 Si; Si to 1 Mo and 4 Si"}}, "at_the_top": {"bonds_to_the_slab_Å": {"Cl1–Si(s)": [2.48], "Cl1–Mo(s)": [2.64], "Si2–Si(s)": [2.31], "Si2–Mo(s)": [2.46]}, "own_bonds_Å": {"Cl1–Si2": 2.44, "Si2–Cl3": 2.08}, "bader_charge_e": -0.42, "bader_charges_e": {"Cl1": -0.64, "Si2": 0.94, "Cl3": -0.73}, "work_function_eV": {"clean": 5.07, "with_it": 4.92}, "d_band_centre_of_the_bonded_atoms_when_clean_eV": -0.19, "largest_move_of_a_slab_atom_Å": 0.95, "wavenumbers_cm-1": "68 88 103 147 161 181 232 338 520", "structure_Å": "Cl1 0.00 0.00 1.10; Si2 1.24 -2.04 0.59; Cl3 1.96 -2.28 2.53; Mo(s) 0.76 1.07 -1.19; Si(s) -2.25 -0.53 0.21; Mo(s) 2.19 -1.75 -1.66; Si(s) -0.48 -3.37 -0.18"}}, "notes": ["No barrier was sought between the gas and its adsorbed state."], "doubts": ["Some of these results are doubtful; see the notes after them."], "notes_on_the_results": {"doubts": ["On a rigid slab the saddle has no imaginary mode, so its lowest one is left out of the rates.", "The top moves an atom of the slab by 0.95 Å, so it doesn't simply lie on the face as that was cut."]}, "run_times": ["a search for a fragment's poses with the learned potential PET-MAD (63 atoms): 404 s on 16 vCPUs (Intel Xeon).", "a search for a step's saddles with the learned potential PET-MAD (63 atoms): 316 s on 16 vCPUs (AMD EPYC).", "rev-vdW-DF2 search for a saddle and its ends in our DFT code, with the learned potential PET-MAD choosing the steps, 2 runs (63 atoms): 282 to 505 s each on 16 vCPUs (Intel Xeon).", "rev-vdW-DF2 relaxation of a slab in our DFT code (60 atoms): 35 s on 16 vCPUs (Intel Xeon).", "rev-vdW-DF2 single point on a slab in our DFT code, with a search for lower electronic states, 3 runs (60 to 63 atoms): 17 to 511 s each on 16 vCPUs (AMD EPYC, Intel Xeon).", "r²SCAN+rVV10 single point on a slab in our DFT code, with a search for lower electronic states, 2 runs (60 to 63 atoms): 61 to 245 s each on 16 vCPUs (AMD EPYC, Intel Xeon).", "optB88-vdW single point on a slab in our DFT code, with a search for lower electronic states, 2 runs (60 to 63 atoms): 42 to 101 s each on 16 vCPUs (AMD EPYC, Intel Xeon).", "RPBE single point on a slab in our DFT code, with a search for lower electronic states, 2 runs (60 to 63 atoms): 14 to 34 s each on 16 vCPUs (AMD EPYC, Intel Xeon).", "searches for saddles and their ends with a learned potential, and not DFT (63 atoms): 23 s on one shared H100.", "rev-vdW-DF2 force constants of an adsorbate by finite differences in our DFT code (63 atoms): 140 s on 16 vCPUs (AMD EPYC)."]}